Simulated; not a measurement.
{"formula": "CaZrO3", "space_group": "Cmcm", "property": "elastic stiffness", "method": {"name": "r²SCAN, from the stresses under small strains with the atoms relaxed, at 0 K", "program": "dft", "known_error": "In our tests of r²SCAN on semiconductors and insulators without moments, the bulk modulus was typically 6% from the measured one (167 crystals), and the shear modulus 4%, mostly too high (57)."}, "notes": ["The remaining notes are on the crystal's structure and ground state.", "The gap in r²SCAN is typically 20 to 30% too narrow, by our tests."], "caution": "Some of these results are doubtful; see the notes after them.", "structure": {"cell": {"a": 8.02, "b": 8.078, "c": 8.085}, "sites": [["Ca", "4c", 0, 0.0106, 0.25], ["Ca", "4c", 0, 0.4812, 0.25], ["Zr", "8d", 0.25, 0.25, 0], ["O", "8e", 0.1838, 0, 0], ["O", "8f", 0, 0.3112, 0.5529], ["O", "8g", 0.1878, 0.2582, 0.25]], "relaxed_in": "r²SCAN", "starting_structure": "a guess, made by putting other elements into another crystal's structure, and relaxing or resizing it with learned potentials"}, "values": {"bulk_modulus_GPa": null, "shear_modulus_GPa": null, "young_modulus_GPa": null, "poisson_ratio": null, "elastically_stable": null, "elastic_constants_GPa": null, "density_g_per_cm3": 4.55}, "measured": ["Measured on CaZrO3 (perovskite type, Pnma): density 4.621 g/cm³ (X-ray cell volume)."], "ground_state": {"method": "r²SCAN", "program": "dft", "energy_above_hull_meV_per_atom": 35, "magnetic_order": "none"}, "notes_on_the_results": {"notes": ["A strain of about 1% moves atoms by up to 0.58 Å, and that cell ends about 33 meV per atom below the relaxed crystal. So the crystal is unstable, or only a small barrier keeps it from a lower structure, and there are no reliable elastic constants. Atoms of the site O3, counting that element's sites in the structure's order, move furthest, one of them roughly along [120], under the strain ε₃ = −1%, ε₆ = +1.5% (x along a and y in the plane of a and b).", "A linear fit to the stresses all the same gives, in GPa, C₁₁ = 295, C₁₂ = 84.6, C₁₃ = 86.7, C₂₂ = 300, C₂₃ = 97.9, C₃₃ = 278, C₄₄ = 92.5, C₅₅ = 86.7, C₆₆ = −101 (atoms relaxed under strains of about 1%, x along a and y in the plane of a and b). By those the crystal would be mechanically unstable, but such a fit can't show that it is. These numbers may be far off, and don't count as results.", "That fit includes the lower structure's stress, so its numbers aren't this crystal's.", "The remaining notes are on the crystal's structure and ground state.", "The crystal lies 35 meV per atom above another structure of this formula, a measured one (COD 1532747) in space group Pnma."]}, "run_times": {"this_property": ["r²SCAN relaxation in a fixed cell for the elastic constants, 6 runs (20 atoms, 72 k-points): from 11 s (4 steps) to 22 s (7 steps) on 16 vCPUs (AMD EPYC), summing to 93 s."]}}